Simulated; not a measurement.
{"material": "amorphous Sb₄₅Ge₁₈S₃₁Se₆", "family": "infrared chalcogenide glasses", "design": {"base": "Sb", "second": "S", "second_percent": 31, "third": "Ge", "third_percent": 18, "fourth": "Se", "fourth_percent": 6}, "nominal_atomic_percent": {"Ge": 18.0, "S": 31.0, "Sb": 45.0, "Se": 6.0}, "method": "One cell of this glass, which learned potentials quenched from the melt and DFT then relaxed. One cell's values scatter about the glass's. The melts were cooled under a load, which was chosen to bring six trial glasses near their measured densities. So fast a quench leaves more disorder than a real glass has, and the composition may really crystallise or unmix. VASP then calculated the cells in r²SCAN+rVV10 at one k-point, without spin. A cell counts as relaxed if no force is over 0.15 eV/Å. A learned potential proposes how the ions follow a strain or a field, and directions in which it slides are pinned. That can leave one cell's modulus a fifth too high. The moduli are Voigt's averages, an upper bound. Neighbours are counted within 0.4 Å of the sum of their covalent radii but not across four-membered rings, and their means are over the atoms. The mean bond length averages each kind of bond's median. The formation energy is from the elements' crystals and molecules, whose runs had their own cutoff and k-meshes, with no correction. The electrons' responses are plain r²SCAN's. The spectrum is of independent electrons on a finer mesh, with the empty bands raised by HSE06's shift. Tauc's line is fitted where α is 100,000 to 400,000 per cm. The index is at 1550 nm, from that spectrum alone. The index leaves out the defects' absorption, below the Tauc gap or under 0.25 eV in r²SCAN. A nearly gapless cell's index can be a fifth from the others'.", "check_against_measurements": {"summary": "Against measurements on chalcogenide films and glasses, this method's mean error, and its root-mean-square error in a change, were: density 3% low and 4% (32 cases, and 1 with no value); Young's modulus 14% low and 20% (32 cases); index 7% high and 11% (18 cases); dielectric constant κ 4% high and 24% (8 cases, and 2 with no value); Tauc gap 22% low and 29% (27 cases). Over amorphous materials of all sorts, they were 1% high and 2% for 50 bond lengths, and 1% high and 13% for 53 coordination numbers. Between like materials the Tauc gap did no better than predicting no change. There were too few cases to judge dielectric constant κ. No formation energy or thermal conductivity was compared.", "properties": {"density": {"bar": "met", "least_change_taken_as_resolved": "10%"}, "Young's modulus": {"bar": "missed, with an error in a change of 20%, against a bar of 13% and 44% for predicting no change", "least_change_taken_as_resolved": "22%"}, "refractive index": {"bar": "missed, with an error in a change of 11%, against a bar of 3.5% and 22% for predicting no change", "least_change_taken_as_resolved": "13%"}, "mean bond length": {"bar": "missed, with an error in a change of 2.7% among films, against a bar of 2% and 22% for predicting no change", "least_change_taken_as_resolved": "4%"}, "mean coordination number": {"bar": "missed, with an error in a change of 13% (15% among films), against a bar of 10% and 69% for predicting no change", "least_change_taken_as_resolved": "17%"}}, "failed": {"Tauc gap, between like materials": "an error in a change of 29%, against a bar of 9% and 24% for predicting no change"}}, "atoms_in_the_cell": {"Ge": 18, "S": 30, "Sb": 44, "Se": 6}, "density_g_per_cm3": 4.786, "youngs_modulus_gpa": 25.332, "mean_coordination": 2.878, "mean_bond_length_angstrom": 2.594, "formation_energy_ev_per_atom": -0.072, "bulk_modulus_gpa": 20.982, "shear_modulus_gpa": 9.752, "failures": [], "structure_from_the_learned_potential": {"cubic_cell_side_angstrom": 13.983, "positions_angstrom": {"Ge": [[0.49, 4.568, 4.873], [5.853, 3.597, 3.607], [8.045, 8.326, 0.906], [0.512, 8.194, 10.672], [13.913, 0.129, 2.086], [4.458, 8.879, 2.402], [9.88, 8.028, 4.251], [8.272, 2.56, 11.998], [4.381, 0.39, 4.695], [1.907, 2.395, 7.252], [1.989, 9.071, 8.226], [5.274, 4.089, 11.753], [9.402, 5.454, 13.182], [1.881, 4.638, 11.226], [5.883, 9.404, 0.481], [0.4, 2.58, 1.893], [8.984, 6.266, 10.877], [7.647, 1.013, 6.315]], "S": [[0.28, 3.324, 10.488], [6.487, 11.588, 0.6], [13.111, 3.293, 3.633], [10.067, 11.46, 10.156], [10.904, 0.945, 0.934], [4.381, 9.633, 12.809], [5.674, 6.166, 12.831], [3.115, 3.503, 12.686], [0.343, 4.047, 7.018], [13.542, 6.605, 4.648], [3.146, 5.314, 9.529], [13.372, 3.391, 0.061], [11.26, 6.764, 13.498], [3.813, 12.888, 6.547], [3.842, 10.878, 3.214], [4.418, 2.254, 2.317], [13.821, 13.057, 0.118], [2.016, 13.478, 2.66], [0.823, 10.592, 7.059], [5.687, 2.204, 5.739], [0.457, 7.404, 8.594], [10.16, 3.386, 12.914], [10.963, 13.084, 7.308], [2.542, 13.266, 11.826], [12.268, 0.809, 11.394], [6.546, 2.928, 13.335], [2.63, 4.727, 4.312], [7.802, 2.614, 2.763], [2.136, 1.552, 5.142], [2.107, 9.767, 10.394]], "Sb": [[9.738, 2.235, 4.964], [0.344, 1.723, 12.422], [0.65, 0.404, 8.482], [8.011, 11.38, 12.653], [10.366, 11.201, 5.792], [7.315, 0.262, 2.377], [4.25, 7.953, 7.337], [11.672, 9.13, 2.581], [12.361, 6.444, 1.842], [3.071, 13.079, 9.341], [6.052, 7.751, 4.192], [7.806, 5.735, 1.298], [2.32, 7.53, 1.615], [4.222, 7.567, 11.457], [5.827, 11.473, 10.729], [5.125, 1.113, 9.676], [1.64, 7.96, 4.383], [2.761, 4.0, 1.899], [12.212, 12.971, 3.89], [12.083, 0.94, 6.005], [10.596, 4.432, 6.561], [4.22, 3.546, 8.101], [12.426, 11.175, 9.401], [10.081, 9.174, 13.428], [6.94, 5.555, 9.328], [9.461, 13.824, 9.641], [11.461, 13.308, 13.185], [6.086, 8.581, 9.457], [7.979, 5.616, 6.638], [0.832, 9.857, 0.72], [9.619, 7.951, 6.916], [9.94, 13.002, 2.103], [5.455, 10.046, 5.801], [2.95, 11.829, 1.104], [6.926, 13.06, 8.47], [12.333, 9.392, 7.084], [8.023, 9.575, 3.237], [10.937, 3.466, 9.253], [1.425, 13.163, 5.961], [8.133, 2.872, 9.352], [9.963, 5.557, 3.248], [0.137, 10.27, 3.489], [4.834, 13.811, 12.366], [7.922, 10.229, 7.366]], "Se": [[7.191, 13.15, 4.764], [8.793, 8.596, 11.142], [0.901, 6.545, 12.345], [11.109, 5.972, 9.857], [8.523, 0.119, 12.189], [12.568, 9.346, 11.302]]}}, "structure_relaxed_by_dft": {"cubic_cell_side_angstrom": 14.112, "positions_angstrom": {"Ge": [[0.434, 4.573, 5.03], [5.766, 3.59, 3.827], [8.057, 8.334, 0.899], [0.47, 8.279, 10.781], [14.038, 0.136, 2.128], [4.36, 8.792, 2.421], [9.998, 7.981, 4.232], [8.347, 2.699, 11.966], [4.486, 0.298, 4.808], [2.006, 2.427, 7.424], [1.958, 9.276, 8.326], [5.318, 4.24, 11.811], [9.582, 5.567, 13.206], [1.918, 4.721, 11.353], [5.823, 9.326, 0.513], [0.387, 2.592, 1.973], [9.166, 6.477, 10.91], [7.758, 0.922, 6.321]], "S": [[0.277, 3.43, 10.655], [6.358, 11.505, 0.938], [13.219, 3.294, 3.732], [10.346, 11.757, 10.411], [10.869, 0.987, 0.861], [4.462, 9.792, 12.895], [5.744, 6.347, 12.853], [3.197, 3.647, 12.833], [0.337, 3.99, 7.178], [13.587, 6.598, 4.856], [3.136, 5.395, 9.614], [13.469, 3.357, 0.117], [11.487, 6.731, 13.542], [3.792, 12.875, 6.515], [3.756, 10.807, 3.249], [4.393, 2.349, 2.371], [14.023, 13.351, 0.059], [1.988, 13.532, 2.78], [0.783, 10.724, 7.066], [5.736, 2.121, 5.919], [0.523, 7.508, 8.684], [10.279, 3.479, 12.799], [11.376, 13.092, 7.341], [2.77, 13.407, 11.931], [12.48, 0.866, 11.487], [6.635, 3.028, 13.35], [2.58, 4.773, 4.427], [7.726, 2.6, 2.972], [2.23, 1.589, 5.304], [1.977, 9.959, 10.511]], "Sb": [[9.84, 2.045, 4.846], [0.418, 1.795, 12.566], [0.804, 0.384, 8.668], [8.198, 11.777, 13.454], [10.519, 11.26, 5.885], [7.157, 0.315, 2.367], [4.255, 8.262, 7.428], [11.725, 9.199, 2.61], [12.388, 6.482, 1.748], [3.125, 13.008, 9.45], [6.048, 7.762, 4.228], [7.903, 5.712, 1.184], [2.06, 7.588, 1.773], [4.224, 7.742, 11.529], [6.426, 11.633, 10.993], [5.212, 0.881, 9.539], [1.543, 7.969, 4.578], [2.714, 4.087, 2.018], [12.164, 12.953, 3.681], [12.339, 0.755, 5.808], [10.623, 4.287, 6.466], [4.334, 3.546, 8.382], [12.636, 11.251, 9.572], [9.953, 9.409, 13.528], [7.129, 5.812, 9.296], [9.792, 14.024, 9.565], [11.661, 13.521, 13.27], [6.095, 8.826, 9.563], [8.09, 5.703, 6.567], [0.645, 9.961, 0.946], [9.785, 7.94, 6.935], [9.772, 13.197, 1.951], [5.606, 10.187, 5.776], [2.854, 11.86, 1.19], [7.264, 13.053, 8.463], [12.475, 9.474, 7.188], [8.108, 9.548, 3.269], [10.919, 3.483, 9.229], [1.378, 13.393, 6.046], [8.076, 3.075, 9.365], [10.021, 5.505, 3.14], [14.112, 10.264, 3.765], [5.108, 13.97, 12.285], [8.074, 10.225, 7.426]], "Se": [[7.148, 13.233, 4.732], [8.874, 8.81, 11.187], [0.986, 6.674, 12.466], [11.237, 6.018, 9.779], [8.677, 0.338, 12.004], [12.58, 9.334, 11.398]]}}, "run_times": ["melt and quench on a learned NEP in LAMMPS, and an anneal on PET-MAD-S 1.6, 6 runs (98 to 102 atoms): 1,032 to 1,247 s each on 4 vCPUs (AMD EPYC).", "r²SCAN+rVV10 relaxation in VASP, 6 runs (98 to 102 atoms): 370 to 1,856 s each on 16 vCPUs (AMD EPYC, Intel Xeon).", "r²SCAN response to a field in VASP, 3 runs (98 to 102 atoms): 1,560 to 8,437 s each on 16 vCPUs (AMD EPYC, Intel Xeon).", "r²SCAN+rVV10 force constants in VASP, 3 runs (98 to 102 atoms): 547 to 672 s each on 16 vCPUs (AMD EPYC, Intel Xeon).", "r²SCAN+rVV10 elastic constants in VASP, 6 runs (98 to 102 atoms): 800 to 1,206 s each on 16 vCPUs (AMD EPYC, Intel Xeon).", "HSE06 levels in VASP, 4 runs (98 to 102 atoms): 152 to 298 s each on 16 vCPUs (AMD EPYC, Intel Xeon).", "r²SCAN optical spectrum in VASP, 4 runs (98 to 102 atoms): 427 to 944 s each on 16 vCPUs (AMD EPYC).", "r²SCAN response to a field in VASP, with no result: 3,586 s on 16 vCPUs (Intel Xeon)."]}